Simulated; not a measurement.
{"formula": "ScZr4N", "space_group": "C2/c", "property": "electric field gradients and quadrupole couplings", "method": {"name": "r²SCAN", "program": "dft", "known_error": "In our tests on 74 crystals, 83 quadrupole couplings of various elements lay typically 10% from the measured ones, and within 25% four times in five, though small ones can be far off."}, "notes": ["The gradients are for atoms at rest. Vzz is the tensor's principal value of largest size. A coupling is the size of eQVzz/h, for the isotope's tabulated quadrupole moment Q (Stone, IAEA, INDC(NDS)-0833, 2021). A site's number counts its element's sites in the structure's order."], "caution": "Some of these results are doubtful; see the notes after them.", "values": {"sites": {"Sc": {"Vzz_1e21_V_per_m2": 2.28, "asymmetry": 0.02, "Vzz_axis": "at 56° to its shortest bond (to Zr)", "isotope": "45Sc", "quadrupole_coupling_size_MHz": 12.1, "highest_NQR_line_MHz": 2.59}, "Zr1": {"Vzz_1e21_V_per_m2": -8.23, "asymmetry": 0.38, "isotope": "91Zr", "quadrupole_coupling_size_MHz": 35.0, "highest_NQR_line_MHz": 10.2}, "Zr2": {"Vzz_1e21_V_per_m2": -12.2, "asymmetry": 0.58, "isotope": "91Zr", "quadrupole_coupling_size_MHz": 51.8, "highest_NQR_line_MHz": 14.7}, "N": {"Vzz_1e21_V_per_m2": -0.57, "asymmetry": 0.46, "isotope": "14N", "quadrupole_coupling_size_MHz": 0.282, "highest_NQR_line_MHz": 0.244}}}, "structure": {"cell": {"a": 14.46, "b": 5.606, "c": 6.203, "beta": 103.92}, "sites": [["Sc", "4e", 0, 0.082, 0.25], ["Zr", "8f", 0.1046, 0.4271, 0.9482], ["Zr", "8f", 0.204, 0.0686, 0.6689], ["N", "4c", 0.25, 0.25, 0]], "relaxed_in": "r²SCAN", "starting_structure": "a calculated one from the Alexandria database"}, "ground_state": {"method": "r²SCAN", "program": "dft", "energy_above_hull_meV_per_atom": 64, "magnetic_order": "none"}, "notes_on_the_results": {"notes": ["At Zr1, Zr2 and N, a coarser mesh of k-points may change the gradient by up to a quarter, or by 0.04 × 10²¹ V/m² where it is small."]}, "run_times": {"this_property": ["r²SCAN single point with electric field gradients, 2 runs (12 atoms): 9 s (405 k-points) and 17 s (800 k-points) on 16 vCPUs (AMD EPYC)."]}}